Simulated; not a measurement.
{"formula": "BaSr7Mn3Ti5O24", "space_group": "Cm", "property": "effective masses", "method": {"name": "r²SCAN+U without spin–orbit coupling or phonons, as the bare bands' conductivity masses, averaged over each edge's carriers at 300 K", "program": "The DFT code and BoltzTraP2 26.3.1", "known_error": "We have no test on magnets, whose masses depend strongly on the functional and the U."}, "notes": ["A carrier's mass is the harmonic mean over directions.", "The distance to the next band is the least at one k-point, among the states within 0.1 eV of the edge.", "The moments are held in their order, which a real crystal may have lost at 300 K. Another order, even of nearly the same energy, can halve or double a heavy mass.", "Values are capped at 50 mₑ. A heavier mass is only rough, and the interpolation's noise can make it far too light.", "The calculated cell is nearly 8 copies of a smaller one. That folds the bands, so the next band can be the same one, brought from another wavevector.", "These masses can depend strongly on the U, and with the same U two codes differed by a quarter in one of our tests. Real carriers in such a crystal may hop as small polarons, which are left out.", "The remaining notes are on the crystal's structure and ground state.", "In our tests on oxides, the gap in r²SCAN with a U missed measured ones by 0.5 eV on average, and was about as often too wide as too narrow.", "r²SCAN+U can choose the wrong magnetic order, or give one to a crystal that really has none."], "caution": "Some of these results are doubtful; see the notes after them.", "structure": {"cell": {"a": 10.983, "b": 10.981, "c": 7.757, "beta": 90.01}, "sites": [["Ba", "2a", 0, 0, 0.0001], ["Sr", "2a", 0.0002, 0, 0.4914], ["Sr", "2a", 0.4969, 0, 0.0005], ["Sr", "2a", 0.4971, 0, 0.4918], ["Sr", "4b", 0.2489, 0.2482, 0.0012], ["Sr", "4b", 0.2488, 0.2486, 0.4919], ["Mn", "2a", 0.25, 0, 0.2471], ["Mn", "4b", 0.4983, 0.2487, 0.2471], ["Ti", "2a", 0.2498, 0, 0.7438], ["Ti", "2a", 0.7464, 0, 0.2474], ["Ti", "2a", 0.7475, 0, 0.7452], ["Ti", "4b", 0.4987, 0.2488, 0.7441], ["O", "2a", 0.2506, 0, 0.4916], ["O", "2a", 0.252, 0, 1.0024], ["O", "2a", 0.7456, 0, 0.9983], ["O", "2a", 0.7481, 0, 0.495], ["O", "4b", 0.1213, 0.3736, 0.2481], ["O", "4b", 0.1231, 0.3753, 0.7452], ["O", "4b", 0.1257, 0.1263, 0.743], ["O", "4b", 0.1266, 0.1268, 0.2517], ["O", "4b", 0.3727, 0.3732, 0.7438], ["O", "4b", 0.3743, 0.3709, 0.2499], ["O", "4b", 0.3743, 0.1242, 0.746], ["O", "4b", 0.3744, 0.1242, 0.2473], ["O", "4b", 0.4993, 0.2466, 1.0019], ["O", "4b", 0.4985, 0.2487, 0.4918]], "relaxed_in": "r²SCAN+U (U = 1.7 eV on Mn and 1.4 eV on Ti)", "starting_structure": "a calculated one from the Materials Project"}, "values": {"electron_mass_mₑ": 0.5, "electron_masses_by_direction_mₑ": {"along a": 0.33, "along b": 0.33, "along c": "over 50"}, "electron_density_of_states_mass_mₑ": 0.9, "effective_density_of_conduction_states_at_300_K_per_cm3": 2.2e+19, "distance_to_the_next_conduction_band_of_its_spin_eV": 0.05, "hole_mass_mₑ": 1.9, "hole_masses_by_direction_mₑ": {"along b": 1.6, "along a": 1.6, "along c": 3.0}, "hole_density_of_states_mass_mₑ": 4.2, "effective_density_of_valence_states_at_300_K_per_cm3": 2.2e+20, "distance_to_the_next_valence_band_of_its_spin_eV": 0.0}, "ground_state": {"method": "r²SCAN+U", "program": "dft", "energy_above_hull_meV_per_atom": 21, "magnetic_order": "antiferromagnetic"}, "notes_on_the_results": {"notes": ["Electrons: 0.33 mₑ along a, 0.33 along b and 150 along c, with a harmonic mean of 0.50. Their density-of-states mass, with all bands and valleys, is 0.90 mₑ. At the edge's own wavevector, the next band of its spin lies 0.06 eV higher. Among the states within 0.1 eV of the edge, that vertical distance falls to about 0.05 eV.", "The gap of these bands, 0.90 eV, is well under HSE06's, 1.95, but HSE06 can overstate the gaps of such compounds, so either may be the nearer."]}, "run_times": {"this_property": ["r²SCAN+U single point with band energies, 13 runs (80 atoms, 48 k-points, spin-polarised): from 3.4 min (bands at 23 k-points) to 12 min (bands at 108 k-points) on 16 vCPUs (AMD EPYC), summing to 2.0 h.", "BoltzTraP2, band interpolation and Boltzmann transport (80 atoms, 38 bands, 670 irreducible k-points): 21 s on 4 vCPUs (Intel Xeon).", "Together these used 31 vCPU-hours."]}}